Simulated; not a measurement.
{"material": "amorphous Sb₄₀Ga₂₄Te₂₆Se₁₀", "family": "selector and phase-change alloys", "design": {"base": "Sb", "second": "Se", "second_percent": 10, "third": "Te", "third_percent": 26, "fourth": "Ga", "fourth_percent": 24}, "nominal_atomic_percent": {"Ga": 24.0, "Sb": 40.0, "Se": 10.0, "Te": 26.0}, "method": "One cell of this glass, which learned potentials quenched from the melt and DFT then relaxed. One cell's values scatter about the glass's. The melts were cooled under a load, which was chosen to bring six trial glasses near their measured densities. So fast a quench leaves more disorder than a real glass has, and the composition may really crystallise or unmix. VASP then calculated the cells in r²SCAN+rVV10 at one k-point, without spin. A cell counts as relaxed if no force is over 0.15 eV/Å. A learned potential proposes how the ions follow a strain or a field, and directions in which it slides are pinned. That can leave one cell's modulus a fifth too high. The moduli are Voigt's averages, an upper bound. Neighbours are counted within 0.4 Å of the sum of their covalent radii but not across four-membered rings, and their means are over the atoms. The mean bond length averages each kind of bond's median. The formation energy is from the elements' crystals and molecules, whose runs had their own cutoff and k-meshes, with no correction. The electrons' responses are plain r²SCAN's. The spectrum is of independent electrons on a finer mesh, with the empty bands raised by HSE06's shift. Tauc's line is fitted where α is 100,000 to 400,000 per cm. The index is at 1550 nm, from that spectrum alone. The index leaves out the defects' absorption, below the Tauc gap or under 0.25 eV in r²SCAN. A nearly gapless cell's index can be a fifth from the others'.", "check_against_measurements": {"summary": "Against measurements on chalcogenide films and glasses, this method's mean error, and its root-mean-square error in a change, were: density 3% low and 4% (32 cases, and 1 with no value); Young's modulus 14% low and 20% (32 cases); index 7% high and 11% (18 cases); dielectric constant κ 4% high and 24% (8 cases, and 2 with no value); Tauc gap 22% low and 29% (27 cases). Over amorphous materials of all sorts, they were 1% high and 2% for 50 bond lengths, and 1% high and 13% for 53 coordination numbers. Between like materials the Tauc gap did no better than predicting no change. There were too few cases to judge dielectric constant κ. No formation energy or thermal conductivity was compared.", "properties": {"density": {"bar": "met", "least_change_taken_as_resolved": "10%"}, "Young's modulus": {"bar": "missed, with an error in a change of 20%, against a bar of 13% and 44% for predicting no change", "least_change_taken_as_resolved": "22%"}, "refractive index": {"bar": "missed, with an error in a change of 11%, against a bar of 3.5% and 22% for predicting no change", "least_change_taken_as_resolved": "13%"}, "mean bond length": {"bar": "missed, with an error in a change of 2.7% among films, against a bar of 2% and 22% for predicting no change", "least_change_taken_as_resolved": "4%"}, "mean coordination number": {"bar": "missed, with an error in a change of 13% (15% among films), against a bar of 10% and 69% for predicting no change", "least_change_taken_as_resolved": "17%"}}, "failed": {"Tauc gap, between like materials": "an error in a change of 29%, against a bar of 9% and 24% for predicting no change"}}, "doubts": ["Its gap in r²SCAN is under 0.25 eV on the spectrum's finer mesh, and defect levels often inflate such a cell's ε∞, which here is 16.5."], "atoms_in_the_cell": {"Ga": 24, "Sb": 40, "Se": 10, "Te": 26}, "density_g_per_cm3": 5.671, "youngs_modulus_gpa": 32.901, "mean_coordination": 3.18, "mean_bond_length_angstrom": 2.726, "formation_energy_ev_per_atom": -0.148, "static_dielectric_constant": 25.688, "refractive_index": 4.626, "tauc_gap_ev": 0.633, "bulk_modulus_gpa": 23.884, "shear_modulus_gpa": 12.949, "electronic_dielectric_constant": 16.493, "hse06_gap_between_levels_at_gamma_ev": 0.733, "failures": [], "structure_from_the_learned_potential": {"cubic_cell_side_angstrom": 14.496, "positions_angstrom": {"Ga": [[3.666, 9.758, 3.022], [0.723, 9.375, 9.933], [11.899, 7.328, 9.159], [10.443, 2.036, 5.368], [1.107, 3.848, 2.78], [6.991, 11.403, 11.068], [12.434, 5.179, 4.586], [0.314, 5.79, 10.692], [5.075, 3.737, 6.403], [4.862, 7.155, 4.164], [12.71, 9.897, 13.196], [9.959, 11.04, 1.141], [6.47, 9.734, 7.435], [3.533, 3.562, 2.727], [4.247, 9.946, 10.886], [10.443, 12.754, 12.168], [9.818, 4.573, 7.507], [5.686, 6.729, 9.813], [5.842, 2.848, 13.351], [7.684, 9.96, 4.118], [3.444, 3.646, 10.162], [2.165, 7.74, 1.061], [8.694, 12.822, 5.965], [1.069, 7.316, 3.228]], "Sb": [[6.125, 11.244, 0.717], [10.775, 0.554, 3.193], [7.947, 7.711, 10.884], [7.9, 4.503, 12.927], [13.779, 11.989, 0.143], [4.288, 1.082, 3.09], [11.069, 6.246, 13.133], [0.846, 12.69, 4.16], [14.127, 1.121, 7.814], [8.295, 13.159, 0.848], [6.178, 1.053, 0.858], [0.318, 4.36, 0.252], [1.129, 6.687, 13.28], [11.422, 4.109, 2.249], [8.287, 3.545, 9.475], [1.934, 0.331, 1.52], [13.413, 1.276, 12.588], [13.19, 8.827, 3.272], [2.123, 2.297, 13.859], [6.025, 1.306, 6.153], [12.798, 11.515, 7.108], [4.346, 13.536, 0.07], [1.021, 11.499, 8.18], [13.192, 13.929, 5.639], [11.23, 7.512, 4.933], [8.977, 2.612, 1.991], [12.198, 11.468, 2.497], [12.038, 3.614, 13.949], [0.105, 10.132, 5.38], [3.536, 14.027, 11.883], [1.735, 2.031, 6.058], [3.587, 0.266, 7.27], [10.163, 6.549, 1.467], [5.124, 1.745, 10.984], [9.434, 2.167, 13.663], [11.702, 13.288, 9.886], [13.184, 7.618, 14.472], [1.426, 14.026, 9.434], [7.326, 0.954, 8.769], [2.918, 12.219, 6.074]], "Se": [[12.44, 5.473, 10.561], [1.249, 7.223, 9.047], [9.662, 6.924, 8.39], [6.163, 9.425, 12.343], [0.42, 5.365, 4.543], [4.168, 5.673, 11.28], [2.822, 8.309, 4.868], [4.802, 12.253, 10.212], [5.207, 4.775, 4.148], [6.813, 8.135, 5.477]], "Te": [[2.793, 4.242, 7.553], [8.432, 10.017, 9.27], [12.238, 3.571, 6.697], [0.876, 3.247, 10.607], [6.648, 5.281, 7.85], [7.93, 13.561, 12.199], [9.881, 10.619, 5.446], [6.359, 12.298, 7.001], [7.598, 5.419, 1.086], [14.105, 1.709, 2.852], [1.997, 9.935, 12.107], [10.078, 10.263, 13.077], [9.865, 0.254, 7.335], [3.994, 4.33, 0.163], [8.144, 14.033, 3.688], [11.507, 1.577, 10.493], [4.827, 7.793, 1.551], [11.689, 14.034, 14.18], [12.641, 9.652, 10.443], [8.703, 3.981, 5.162], [14.111, 13.046, 11.389], [1.91, 10.403, 1.223], [5.514, 11.592, 3.52], [13.276, 7.479, 6.951], [8.235, 9.143, 1.72], [4.337, 8.686, 8.542]]}}, "structure_relaxed_by_dft": {"cubic_cell_side_angstrom": 14.61, "positions_angstrom": {"Ga": [[3.741, 9.851, 3.016], [0.682, 9.496, 9.936], [12.01, 7.36, 9.148], [10.477, 2.068, 5.46], [1.158, 3.972, 2.728], [7.041, 11.438, 11.134], [12.542, 5.268, 4.478], [0.308, 5.872, 10.782], [5.098, 3.828, 6.535], [4.852, 7.193, 4.201], [12.846, 9.924, 13.254], [10.021, 11.025, 1.224], [6.445, 9.783, 7.472], [3.576, 3.637, 2.772], [4.209, 10.0, 10.941], [10.533, 12.789, 12.364], [9.937, 4.634, 7.51], [5.613, 6.741, 9.904], [5.888, 2.788, 13.568], [7.721, 9.994, 4.177], [3.415, 3.606, 10.274], [2.212, 7.849, 1.031], [8.728, 12.896, 6.053], [1.095, 7.385, 3.177]], "Sb": [[6.261, 11.32, 0.762], [10.826, 0.581, 3.276], [7.806, 7.767, 11.103], [7.957, 4.43, 13.045], [13.883, 12.041, 0.082], [4.211, 1.103, 3.081], [11.106, 6.305, 13.33], [0.842, 12.914, 4.098], [14.271, 1.198, 7.871], [8.462, 13.211, 0.954], [6.178, 1.008, 0.955], [0.311, 4.426, 0.225], [1.1, 6.76, 13.365], [11.589, 4.016, 2.199], [8.424, 3.6, 9.534], [1.882, 0.444, 1.428], [13.579, 1.241, 12.697], [13.389, 8.956, 3.327], [2.214, 2.487, 13.916], [6.03, 1.387, 6.241], [12.997, 11.757, 7.151], [4.408, 13.559, 0.152], [1.074, 11.721, 8.24], [13.381, 14.169, 5.647], [11.388, 7.625, 4.935], [9.112, 2.587, 2.015], [12.334, 11.477, 2.455], [12.108, 3.609, 13.966], [0.186, 10.363, 5.404], [3.633, 14.01, 12.039], [1.711, 2.148, 6.056], [3.536, 0.274, 7.219], [10.256, 6.513, 1.528], [5.129, 1.728, 11.149], [9.546, 2.118, 13.816], [11.851, 13.284, 10.087], [13.288, 7.667, 14.604], [1.55, 14.293, 9.515], [7.282, 1.028, 8.862], [2.907, 12.334, 6.003]], "Se": [[12.55, 5.556, 10.618], [1.215, 7.304, 9.096], [9.779, 6.966, 8.364], [6.135, 9.456, 12.436], [0.417, 5.461, 4.522], [4.115, 5.664, 11.379], [2.842, 8.4, 4.857], [4.849, 12.304, 10.289], [5.217, 4.823, 4.256], [6.799, 8.175, 5.536]], "Te": [[2.79, 4.29, 7.659], [8.405, 9.946, 9.335], [12.342, 3.664, 6.655], [0.83, 3.282, 10.661], [6.732, 5.334, 7.985], [8.009, 13.558, 12.281], [9.868, 10.666, 5.551], [6.373, 12.365, 7.08], [7.661, 5.436, 1.067], [14.239, 1.811, 2.819], [1.947, 9.999, 12.15], [10.208, 10.298, 13.242], [9.871, 0.253, 7.417], [4.139, 4.4, 0.247], [8.214, 14.12, 3.76], [11.698, 1.498, 10.613], [4.916, 7.882, 1.603], [11.808, 14.119, 14.333], [12.698, 9.708, 10.481], [8.706, 3.998, 5.23], [14.302, 13.124, 11.46], [2.021, 10.541, 1.194], [5.611, 11.694, 3.542], [13.439, 7.597, 6.971], [8.286, 9.11, 1.811], [4.315, 8.73, 8.604]]}}, "run_times": ["melt and quench on a learned NEP in LAMMPS, and an anneal on PET-MAD-S 1.6, 6 runs (100 atoms): 710 to 932 s each on 4 vCPUs (AMD EPYC, Intel Xeon).", "r²SCAN+rVV10 relaxation in VASP, 6 runs (100 atoms): 449 to 1,114 s each on 16 vCPUs (AMD EPYC, Intel Xeon).", "r²SCAN response to a field in VASP, 3 runs (100 atoms): 1,401 to 3,327 s each on 16 vCPUs (AMD EPYC, Intel Xeon).", "r²SCAN+rVV10 force constants in VASP, 3 runs (100 atoms): 437 to 841 s each on 16 vCPUs (AMD EPYC, Intel Xeon).", "r²SCAN+rVV10 elastic constants in VASP, 6 runs (100 atoms): 735 to 1,128 s each on 16 vCPUs (AMD EPYC, Intel Xeon).", "HSE06 levels in VASP, 4 runs (100 atoms): 144 to 296 s each on 16 vCPUs (AMD EPYC, Intel Xeon).", "r²SCAN optical spectrum in VASP, 4 runs (100 atoms): 502 to 745 s each on 16 vCPUs (AMD EPYC).", "r²SCAN response to a field in VASP, with no result: 6,559 s on 16 vCPUs (AMD EPYC)."]}